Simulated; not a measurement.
{"formula": "LiMgInO3", "space_group": "Imm2", "property": "refractive index and optical absorption", "method": {"name": "r²SCAN by independent particles, moved to HSE06's gap, without excitons, local fields, phonons or spin–orbit coupling", "program": "dft", "known_error": "In our tests on 54 crystals with direct gaps over 1.2 eV, it missed the refractive index measured below the gap by 3% on average, while Abbe numbers were about a quarter too high, and absorption near the edge was often only half the measured."}, "notes": ["The remaining notes are on the crystal's structure and ground state.", "The gap in r²SCAN is typically 20 to 30% too narrow, by our tests."], "structure": {"cell": {"a": 3.099, "b": 4.265, "c": 9.291}, "sites": [["Li", "2a", 0, 0, 0], ["Mg", "2a", 0, 0, 0.3484], ["In", "2a", 0, 0, 0.6731], ["O", "2b", 0, 0.5, 0.0069], ["O", "2b", 0, 0.5, 0.3398], ["O", "2b", 0, 0.5, 0.6937]], "relaxed_in": "r²SCAN", "starting_structure": "a calculated one, made by putting other elements into a structure from the Materials Project or the Crystallography Open Database and relaxing it with the learned potential PET-OMat"}, "values": {"refractive_index_at_long_wavelengths": 1.85, "electronic_permittivity": 3.41, "refractive_index_at_589_nm": 1.88, "birefringence_at_long_wavelengths": 0.002, "birefringence_at_589_nm": 0.004, "abbe_number": 38, "onset_of_direct_absorption_at_1_per_μm_eV": 4.59, "onset_above_band_gap_eV": 0.39, "onset_of_direct_absorption_at_10_per_μm_eV": 5.14, "direct_absorption_at_589_nm_per_μm": 0, "efficiency_of_an_ideal_solar_cell_0.5_μm_thick_by_direct_absorption_percent": 0.0}, "ground_state": {"method": "r²SCAN", "program": "dft", "energy_above_hull_meV_per_atom": 14, "magnetic_order": "none"}, "notes_on_the_results": {"notes": ["Every transition is moved up by 0.94 eV, which makes the least direct gap 4.52 eV, as in HSE06. The band gap in HSE06 is 4.20 eV, and without phonons nothing is absorbed between the two.", "The transition across r²SCAN's least direct gap, at Γ, is allowed: its Kane energy 2|p|²/m is 1.90 eV, as a mean over polarisations (5.7 along a, 0.00 along b and 0.00 along c). Another strong transition lies only 0.10 eV higher, and isn't counted.", "Some polarisation reaches 1 per μm at 4.53 eV, and at 4.69 eV all of them do, a spread of 0.16 eV. By axis, it is first reached at 4.53 eV along a, 4.69 eV along b and 4.62 eV along c.", "Up to 12 eV, the mean ε₂, smoothed by 0.1 eV, has peaks of 3.7 at 8.6 eV and 3.3 at 9.9 eV.", "The onsets share the error of HSE06's gap. In our tests on crystals other than halides to which it gave 4 to 6 eV, HSE06 missed 14 measured band gaps by 0.4 eV on average, nearly always too narrow, and 28 edges of absorption by as much, either way."]}, "run_times": {"this_property": ["HSE06 single point with band energies (6 atoms, 72 k-points, bands at 3 k-points): 7 s on 16 vCPUs (Intel Xeon 6975P-C).", "r²SCAN single point with independent-particle optics (6 atoms, 243 k-points, 38 bands, k·p interpolation between the k-points): 21 s on 4 vCPUs (Intel Xeon).", "r²SCAN single point with independent-particle optics (6 atoms, 243 k-points, 1 k-point for the optics, 11 empty bands): 10 s on 4 vCPUs (Intel Xeon).", "Together these used 3.9 vCPU-minutes."]}}